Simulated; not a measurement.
{"material": "amorphous Si₇₁Ca₁₉B₁₀ oxynitride with 71% N", "nominal_atomic_percent": {"B": 4.35, "Ca": 8.26, "N": 40.12, "O": 16.39, "Si": 30.88}, "how_its_cells_were_made": "The learned potential PET-MAD-S 1.6 cooled 6 melts of about 100 atoms (starting temperature 3600 to 4400 K) at 99 to 120 K/ps, with its pressure corrected to DFT's, to 45% of their starting temperature, and then to 300 K in a few ps. VASP, in r²SCAN+rVV10 without spin, then relaxed each glass's atoms and volume at 0 K. Springs kept the hot anions from pairing. So fast a quench leaves more disorder than a real glass has, and the composition may really crystallise or unmix.", "cell": "Number 4 of 6. One cell's values scatter about the glass's.", "atoms_in_the_cell": {"B": 4, "Ca": 8, "N": 40, "O": 16, "Si": 31}, "structure": {"method": "A learned potential's quench, last relaxed in r²SCAN+rVV10 by our DFT code.", "cubic_cell_side_angstrom": 10.506, "positions_angstrom": {"B": [[2.64, 7.55, 1.26], [8.7, 4.96, 0.68], [1.82, 6.54, 3.29], [6.06, 9.12, 6.67]], "Ca": [[9.13, 5.84, 8.25], [7.22, 1.74, 0.74], [0.58, 9.55, 3.32], [5.98, 4.09, 7.55], [8.52, 8.54, 5.62], [7.83, 8.48, 1.04], [1.71, 1.11, 8.83], [4.19, 9.6, 0.44]], "N": [[10.14, 4.89, 10.5], [3.07, 10.24, 2.68], [3.36, 1.35, 0.58], [10.28, 4.89, 5.23], [10.17, 2.55, 5.77], [6.1, 5.72, 2.21], [9.37, 0.07, 4.85], [2.39, 5.42, 9.19], [1.78, 3.52, 0.22], [2.26, 7.54, 7.38], [8.27, 3.82, 7.0], [6.23, 8.38, 9.81], [3.81, 5.88, 6.3], [7.98, 10.46, 9.98], [2.32, 7.74, 2.71], [4.58, 4.15, 0.33], [2.22, 8.31, 0.18], [4.89, 8.12, 3.09], [7.16, 7.22, 4.23], [3.73, 6.6, 1.12], [1.01, 5.76, 2.3], [5.76, 1.66, 6.98], [4.61, 6.27, 8.9], [8.69, 5.95, 1.84], [0.53, 3.83, 7.85], [6.92, 1.68, 4.44], [1.66, 0.87, 5.34], [7.3, 9.77, 2.96], [3.08, 8.86, 5.18], [7.76, 4.36, 4.12], [9.75, 1.23, 7.95], [6.01, 9.68, 5.34], [0.83, 9.75, 6.91], [3.73, 2.56, 8.72], [1.73, 6.48, 4.74], [10.1, 7.22, 6.59], [7.55, 4.19, 0.33], [0.33, 10.22, 9.99], [2.51, 3.56, 5.41], [9.94, 7.48, 3.8]], "O": [[3.39, 0.14, 7.46], [4.22, 1.25, 4.86], [5.22, 3.84, 4.92], [9.57, 1.91, 0.12], [7.12, 9.6, 7.49], [10.41, 3.34, 2.25], [5.32, 8.13, 7.2], [0.86, 0.93, 1.98], [2.66, 2.39, 3.09], [7.08, 6.33, 8.01], [8.77, 1.37, 2.48], [0.07, 7.79, 9.05], [3.8, 5.5, 3.61], [6.04, 3.09, 2.33], [5.38, 0.32, 9.24], [10.19, 8.12, 1.19]], "Si": [[3.21, 6.24, 7.93], [2.78, 1.99, 4.67], [0.73, 4.39, 1.33], [4.58, 1.27, 8.06], [10.09, 1.87, 1.67], [10.46, 0.7, 6.01], [9.57, 2.81, 7.44], [6.34, 8.67, 3.87], [9.49, 0.56, 9.55], [6.73, 9.83, 9.09], [8.87, 3.94, 5.38], [8.1, 0.54, 3.78], [2.82, 7.27, 5.78], [2.41, 10.09, 6.23], [1.03, 4.41, 9.42], [2.56, 1.14, 2.02], [0.64, 8.14, 7.52], [0.64, 8.66, 10.38], [3.79, 4.71, 5.05], [3.46, 2.86, 10.37], [4.64, 6.48, 2.57], [6.07, 4.35, 1.19], [5.73, 0.95, 5.48], [10.11, 6.8, 2.28], [3.82, 5.61, 10.25], [3.4, 8.89, 3.47], [0.06, 6.57, 5.1], [7.51, 5.92, 3.23], [6.45, 3.24, 3.94], [5.92, 7.28, 8.56], [0.9, 3.82, 6.0]]}}, "density": {"method": "The volume that VASP's r²SCAN+rVV10 gave after the learned potential's quench.", "known_error": "It was 4% from the measured density (root mean square) in 45 oxide glasses and dense films.", "g_per_cm3": 2.94}, "thermal_conductivity": {"method": "Calculated by the harmonic theory of Allen and Feldman, in r²SCAN+rVV10 without spin, by our plane-wave PAW DFT code. That relaxed the cell's atoms again at its volume, to 0.003 eV/Å, and found its force constants by perturbation theory, at 500 eV and Γ. They were interpolated to 4×4×4 wavevectors, with the long-ranged forces of the Born charges. A mode's diffusivity sums its couplings to the others by the heat flux, and we gave that sum's delta function a Gaussian's standard deviation of 1.7 meV, which is four spacings of the lower half of the modes. The modes have Bose–Einstein statistics, and the structure is frozen at every temperature. Anharmonicity, the long free paths of sound waves, any electrons' heat and a film's interfaces are left out.", "known_error": "It usually reads low, and it failed its check on films. For about 55 bulk oxide glasses at room temperature, it gave a median 0.8 of the measured value, and 0.65 to 1.1 for eight in ten. About a quarter of those were measured as diffusivities, which we multiplied by our own heat capacities. For 19 oxide and nitride films the median was 0.8 too, but that range was 0.5 to 1.6, and it predicted the changes between one laboratory's films no better than assuming none. In–Zn and In–Ga–Zn oxides read 0.45 to 0.75, and no oxide of Hf or Zr could be checked. Other temperatures are nearly unchecked, and the cold values can be much lower still, as Si₃N₄'s was at 100 K.", "at_300_k_w_per_m_k": 1.2, "along_x_y_and_z_at_300_k_w_per_m_k": [1.23, 1.13, 1.23], "by_temperature_w_per_m_k": {"100 K": 0.47, "150 K": 0.738, "200 K": 0.939, "250 K": 1.09, "300 K": 1.2, "400 K": 1.34, "500 K": 1.43, "600 K": 1.49}}, "dielectric_response": {"method": "Perturbation theory in r²SCAN+rVV10 by our DFT code, on a shifted 2×2×2 mesh, with the ions' part from the harmonic modes at Γ. One soft mode can dominate that part in a cell.", "known_error": "These weren't themselves checked against measurements. In 356 oxide cells both constants were a median 2% above those of a method in VASP, whose static constant erred by about 25% against measured oxides. That one was 1.6 to 1.8 times too high for five of nine films with much La or Zr, and only 0.4 to 0.6 of the four highest measured constants, those of Nb₂O₅, SrTa₂O₆, LaLuO₃ and a bismuth borate.", "electronic_dielectric_constant": 3.7, "static_dielectric_constant": 9.84, "mean_born_charges_e": {"B": 2.15, "Ca": 2.41, "N": -2.39, "O": -2.03, "Si": 3.23}}, "run_times": ["r²SCAN+rVV10 relaxation, perturbation theory with a field and Allen–Feldman sums in our DFT code (99 atoms): 329 s on 16 vCPUs (AMD EPYC)."]}